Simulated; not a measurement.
{"formula": "V2MoS6", "space_group": "C2/m", "property": "magnetic ground state among collinear orders", "method": {"name": "r²SCAN+rVV10", "program": "dft", "known_error": "On metals of V to Ni other than oxides and halides in our tests, it told rightly whether a magnet has a net moment or is an antiferromagnet in 82 of 96, made strong magnets' net moments 14% too large on average, and gave moments to 13 of 22 that have no magnetic order. Its competing phases and elements may have used any of our builds. Put on one zero, their energies agreed within 0.13 meV per atom in nine of ten, but about one magnetic run in fifty ended in another state."}, "notes": ["The moments are spins alone, and a site's is that within a sphere whose radius is about 0.4 of its atom's shortest bond.", "A label such as S1 counts that element's sites, in the structure's order.", "Plain r²SCAN's moments in the antiferromagnetic metals that we tested were about right where the measured ones are large, but 1 to 2 μB too high where those are about 2 μB or less. Plain r²SCAN also gives moments, small or large, to many metals that have no magnetic order.", "Without a U, r²SCAN+rVV10 can turn an insulating sulfide or selenide with moments into a metal, as r²SCAN did GaV₄S₈ in our tests, though most such metals had no gap in HSE06 either."], "caution": "Some of these results are doubtful; see the notes after them.", "structure": {"cell": {"a": 15.209, "b": 3.187, "c": 7.07, "beta": 110.52}, "sites": [["V", "4i", 0.346, 0, 0.6932], ["Mo", "2a", 0, 0, 0], ["S", "4i", 0.1689, 0, 0.0823], ["S", "4i", 0.1733, 0, 0.5653], ["S", "4i", 0.502, 0, 0.7438]], "relaxed_in": "r²SCAN+rVV10", "starting_structure": "a calculated one from the Alexandria database"}, "values": {"magnetic_order": "antiferromagnetic", "kind_of_order_is_decided_in_this_method": true, "net_moment_μB_per_formula_unit": 0.0, "site_moments_μB": {"V": [0.58, -0.58], "S1": [0.03, -0.03], "S2": [0.04, -0.04]}, "list_of_orders": [{"order": "the ground state's order (spins opposed in none of the V–V pairs at 3.59 Å, all at 5.12 Å and none at 6.19 Å)", "energy_meV_per_magnetic_atom": -7.5}, {"order": "spins opposed in none of the V–V pairs at 3.59 Å, all at 5.12 Å and all at 6.19 Å", "energy_meV_per_magnetic_atom": -5.7}, {"order": "spins opposed in all of the V–V pairs at 3.59 Å, all at 5.12 Å and none at 6.19 Å", "energy_meV_per_magnetic_atom": -3.5}, {"order": "spins opposed in none of the V–V pairs at 3.59 Å, none at 5.12 Å and all at 6.19 Å (0.3 μB on V)", "energy_meV_per_magnetic_atom": -1.4}, {"order": "parallel spins (0.3 μB on V)", "energy_meV_per_magnetic_atom": 0}]}, "ground_state": {"method": "r²SCAN+rVV10", "program": "dft", "energy_above_hull_meV_per_atom": 112}, "notes_on_the_results": {"notes": ["By their coarse meshes of k-points, the list's energies can be several meV off.", "Spins are parallel out to 3.60 Å, and opposed in all of the V–V pairs at 5.15 Å and in none at 5.77 Å. The spins form (001) layers 2.6 to 4.1 Å apart, two up and two down.", "This is the lowest state found from 18 collinear starts. The list's distances and energies, per V, are from rougher runs with fewer k-points, on the structure relaxed from parallel spins. With the two compared states relaxed and with the full k-points, this state lies 10.3 meV per V below parallel spins. The list leaves out further states, from −0.7 up."]}}